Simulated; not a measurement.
{"formula": "Mg3ZnGa4", "space_group": "C2/m", "property": "relaxed structure and formation energy", "method": {"name": "r²SCAN", "program": "dft", "known_error": "On alloys and other crystals with few anions or none in our tests, it missed measured formation enthalpies by 0.05 eV per atom and volumes by 1.5% on average. Its competing phases and elements may have used any of our builds. Put on one zero, their energies agreed within 0.13 meV per atom in nine of ten, but about one magnetic run in fifty ended in another state."}, "notes": ["The hull is built from a list of measured and predicted phases of these elements, in the same method. Most of those were relaxed by a learned potential and then loosely by DFT, which in a few left the potential's cell as it was.", "The states at the Fermi level are averaged over about 0.1 eV.", "A label such as Mg1 counts that element's sites, in the structure's order.", "The formation energy is relative to hcp Mg, hcp Zn and α-Ga.", "Our list of phases has no other structure of this formula, so none was compared."], "structure": {"cell": {"a": 19.71, "b": 4.236, "c": 3.609, "beta": 96.66}, "sites": [["Mg", "2a", 0, 0, 0], ["Mg", "4i", 0.1342, 0, 0.6011], ["Zn", "2d", 0, 0.5, 0.5], ["Ga", "4i", 0.2736, 0, 0.7793], ["Ga", "4i", 0.4031, 0, 0.9186]], "relaxed_in": "r²SCAN", "before_relaxation": {"source": "a calculated one from the Alexandria database", "space_group": "C2/m", "cell": {"a": 20.801, "b": 4.372, "c": 3.402, "beta": 94.05}, "sites": [["Mg", "2a", 0, 0, 0], ["Mg", "4i", 0.1396, 0, 0.5828], ["Zn", "2d", 0, 0.5, 0.5], ["Ga", "4i", 0.2748, 0, 0.7917], ["Ga", "4i", 0.4013, 0, 0.9358]]}}, "values": {"formation_energy_eV_per_atom": -0.054, "energy_above_hull_meV_per_atom": 104, "cohesive_energy_eV_per_atom": 2.3, "band_gap_eV": 0.0, "states_at_fermi_level_per_eV_per_atom": 0.33, "unenhanced_sommerfeld_coefficient_mJ_per_K2_per_mol_of_atoms": 0.78, "density_g_per_cm3": 4.63, "volume_Å3_per_atom": 18.7, "magnetic_order": "none", "dimensions_of_bonding": 3, "is_polar": false, "nearest_neighbours_Å": {"Ga–Ga": 2.54, "Zn–Ga": 2.57, "Mg–Ga": 2.75, "Mg–Zn": 2.78}, "neighbours": {"Mg1": "4 Zn at 2.78 Å, 4 Ga at 2.84 Å and 4 Mg (2 at 3.16 and 2 at 3.22 Å)", "Mg2": "9 Ga at 2.75 to 3.44 Å, 2 Mg at 3.16 and 3.22 Å and 2 Zn at 3.38 Å", "Zn": "4 Ga (2 at 2.57 and 2 at 2.67 Å) and 4 Mg at 2.78 Å", "Ga1": "5 Ga (1 at 2.54, 2 at 2.87 and 2 at 3.00 Å) and 5 Mg (1 at 2.75, 2 at 3.20 and 2 at 3.44 Å)", "Ga2": "1 Ga at 2.54 Å, 2 Zn at 2.57 and 2.67 Å and 6 Mg (2 at 2.84, 2 at 2.87 and 2 at 2.89 Å)"}, "shortest_distances_of_other_pairs_Å": {"Zn–Zn": 3.61}, "lowest_mixture_of_other_formulas": [{"formula": "MgGa2", "space_group": "P6_3/mmc", "share_of_atoms": 0.562, "formation_energy_eV_per_atom": -0.149, "structure_is_from": "the Materials Project"}, {"formula": "MgGa", "space_group": "Cmcm", "share_of_atoms": 0.25, "formation_energy_eV_per_atom": -0.173, "structure_is_by_analogy": true}, {"formula": "MgZn2", "space_group": "P6_3/mmc", "share_of_atoms": 0.188, "formation_energy_eV_per_atom": -0.165, "structure_is_from": "the Materials Project"}], "energy_above_that_mixture_meV_per_atom": 104}, "notes_on_the_results": {"notes": ["DFT reaches this structure both by itself and after a learned potential has taken the relaxation's first steps. No distortion of lower symmetry was looked for, except any that an order of spins or orbitals brings, so the crystal may be unstable against one.", "No moments survive from a start with parallel spins."]}, "run_times": {"relaxation_and_ground_state": ["The learned potential PET-MAD, first guess at the structure, which DFT may not use (8 atoms): 10 s on 4 vCPUs (Intel Xeon).", "r²SCAN single point, 6 runs (8 atoms): from 6 s (60 k-points, spin-polarised) to 10 s (224 k-points, spin-polarised, light settings) on 4 vCPUs (AMD EPYC), summing to 44 s.", "r²SCAN single point, 2 runs (8 atoms): 5 s (630 k-points) and 7 s (576 k-points) on 16 vCPUs (AMD EPYC).", "r²SCAN relaxation, 4 runs (8 atoms): from 13 s (252 k-points, 10 steps) to 72 s (576 k-points, 11 steps) on 16 vCPUs, summing to 1.9 min.", "r²SCAN relaxation (8 atoms, 96 k-points, 6 steps): 11 s on 4 vCPUs (AMD EPYC).", "r²SCAN single point with band energies (8 atoms, 300 k-points, bands at 409 k-points): 17 s on 16 vCPUs (Intel Xeon).", "Together these used 43 vCPU-minutes."]}}